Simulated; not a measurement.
{"formula": "Ca2Ni7ZnAs3", "space_group": "I-4m2", "property": "magnetic ground state among collinear orders", "method": {"name": "r²SCAN", "program": "dft", "known_error": "On metals of V to Ni other than oxides and halides in our tests, it told rightly whether a magnet has a net moment or is an antiferromagnet in 82 of 96, made strong magnets' net moments 14% too large on average, and gave moments to 13 of 22 that have no magnetic order. Its competing phases and elements may have used any of our builds. Put on one zero, their energies agreed within 0.13 meV per atom in nine of ten, but about one magnetic run in fifty ended in another state."}, "notes": ["The moments are spins alone, and a site's is that within a sphere whose radius is about 0.4 of its atom's shortest bond.", "A label such as Ni1 counts that element's sites, in the structure's order.", "Moments that are too large can reverse the polarisation's sign, as they do in iron.", "In our tests r²SCAN made most magnetic metals' net moments too large, a few by over half. A weak moment can be several times too large, and even a large one may not be real."], "caution": "Some of these results are doubtful; see the notes after them.", "structure": {"cell": {"a": 3.982, "c": 24.34}, "sites": [["Ca", "4e", 0, 0, 0.3421], ["Ni", "2a", 0, 0, 0], ["Ni", "4e", 0, 0, 0.2064], ["Ni", "4f", 0, 0.5, 0.059], ["Ni", "4f", 0, 0.5, 0.5595], ["Zn", "2b", 0, 0, 0.5], ["As", "2c", 0, 0.5, 0.25], ["As", "4e", 0, 0, 0.1119]], "relaxed_in": "r²SCAN", "starting_structure": "a calculated one, made by putting other elements into a structure from the Materials Project or the Crystallography Open Database and relaxing it with the learned potential PET-OMat"}, "values": {"magnetic_order": "ferromagnetic", "kind_of_order_is_decided_in_this_method": false, "net_moment_μB_per_formula_unit": 0.47, "magnetisation_T": 0.028, "site_moments_μB": {"Ni1": -0.04, "Ni3": 0.14, "Ni4": 0.13}, "spin_polarisation_at_fermi_level_percent": -16, "list_of_orders": [{"order": "spins opposed in all of the Ni3–Ni4 pairs at 2.88 Å and none of the Ni4–Ni4 pairs at 9.27 Å", "energy_meV_per_magnetic_atom": -0.2}, {"order": "spins opposed in none of the Ni3–Ni4 pairs at 2.88 Å and all of the Ni4–Ni4 pairs at 9.27 Å", "energy_meV_per_magnetic_atom": 0.0}, {"order": "parallel spins", "energy_meV_per_magnetic_atom": 0}]}, "ground_state": {"method": "r²SCAN", "program": "dft", "energy_above_hull_meV_per_atom": 28}, "notes_on_the_results": {"notes": ["By their coarse meshes of k-points, the list's energies can be several meV off.", "The polarisation is averaged over about 0.1 eV, and is negative since it favours the minority spin.", "The magnetic order is undecided, since the lowest states are too close to rank with confidence. One of them has opposed spins and no net moment, and the values are for another. DFT often gives a metal weak moments that the real one lacks, so this one's may not be real.", "No state is clearly lower than this one, of those found from 15 collinear starts. The list's distances and energies, per magnetic atom, are from rougher runs with fewer k-points, on the structure relaxed from parallel spins. With the full k-points, and relaxed only where that promised a gain, the best other state lies 0.1 meV per magnetic atom lower. That is so slight that parallel spins are shown by convention. The list leaves out further states, from +1.1 up. The atoms that count as magnetic here are 4/7 of the Ni."]}}